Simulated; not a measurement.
{"formula": "Mn5Si2", "space_group": "P4_12_12", "property": "Bader charges", "method": {"name": "r²SCAN, with Bader's analysis of the density", "program": "our DFT code", "known_error": "In our tests on over 100 crystals, our DFT code's and VASP's mean charges of an element differed by 0.01 e in the median, and by about 0.3 e at most, in perchlorates, where our DFT code's match a calculation with all the electrons."}, "notes": ["Sites are numbered by element in the order of the structure's list, and are given only where an element's atoms differ by 0.05 e or more.", "A range is over the atoms of one site, which the magnetic order or its distortion makes unlike.", "A Bader charge is not an oxidation state: in a salt it's usually smaller, and in an alloy it also counts how the atoms share the space.", "Our own script averages the atoms' charges, and gives any maximum of the density on a bond between two like atoms of a non-metal or metalloid to those atoms.", "Electrons between the atoms, as in an electride, count as an atom's unless the density has a maximum there.", "The remaining notes are on the crystal's structure and ground state.", "r²SCAN can give a metal moments that are too large, or that the real one lacks, and can choose the wrong order.", "r²SCAN's large moments on Mn made several metals' volumes over 5% too large in our tests."], "caution": "The crystal's structure or ground state is in some doubt; see the notes after the results.", "values": {"mean_charges_e": {"Mn": 0.28, "Si": -0.7}, "charges_of_unlike_sites_e": {"Mn1": 0.42, "Mn2": 0.29, "Mn3": 0.19, "Mn4": {"from": -0.19, "to": -0.03}, "Mn5": 0.43, "Mn6": 0.54, "Si1": -0.67, "Si2": -0.72}, "mean_basin_volumes_Å3": {"Mn": 11.7, "Si": 15.5}}, "structure": {"cell": {"a": 8.961, "c": 8.917}, "sites": [["Mn", "4a", 0.05, 0.05, 0], ["Mn", "4a", 0.3569, 0.3569, 0], ["Mn", "8b", 0.0112, 0.6008, 0.829], ["Mn", "8b", 0.0468, 0.1256, 0.2873], ["Mn", "8b", 0.0783, 0.315, 0.8334], ["Mn", "8b", 0.1766, 0.7752, 0.601], ["Si", "8b", 0.029, 0.2306, 0.542], ["Si", "8b", 0.1069, 0.3076, 0.1066]], "relaxed_in": "r²SCAN", "starting_structure": "a measured one from the Crystallography Open Database"}, "ground_state": {"method": "r²SCAN", "program": "our DFT code", "energy_above_hull_meV_per_atom": 74, "magnetic_order": "ferrimagnetic", "kind_of_order_is_decided_in_this_method": false}, "notes_on_the_results": {"notes": ["The remaining notes are on the crystal's structure and ground state.", "The magnetic order is undecided, since the lowest states are too close to rank with confidence.", "A non-collinear magnetic order, of which none was calculated, is likely to be lower.", "In its magnetic order, a distortion shifts atoms by up to 0.06 Å, which is averaged out in the structure that is given."]}, "run_times": {"this_property": ["Our DFT code, r²SCAN single point with Bader charges (56 atoms, 128 k-points, spin-polarised): 12 min on 16 vCPUs (AMD EPYC)."]}}